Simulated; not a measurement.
{"formula": "RbCeCoO4", "space_group": "P2_1/m", "property": "band gap", "method": {"name": "HSE06, without phonons or spin–orbit coupling", "program": "dft", "known_error": "In our tests on 44 magnetic insulators of 3d metals, HSE06 missed the measured gap, mostly an edge of absorption, by 0.7 eV on average, and was usually too wide."}, "notes": ["Whether the gap is direct is judged in the zone of the magnetic cell, which is twice as large as the crystal's primitive cell and folds its bands.", "Excitations within a partly filled d shell can absorb light far below this gap.", "The remaining notes are on the crystal's structure and ground state.", "r²SCAN+U can choose the wrong magnetic order, or give one to a crystal that really has none."], "structure": {"cell": {"a": 5.619, "b": 5.739, "c": 7.55, "beta": 103.87}, "sites": [["Rb", "2e", 0.1472, 0.25, 0.098], ["Ce", "2e", 0.8018, 0.25, 0.5285], ["Co", "2e", 0.3691, 0.25, 0.7023], ["O", "2e", 0.41, 0.25, 0.455], ["O", "2e", 0.6878, 0.25, 0.8033], ["O", "4f", 0.135, 0.013, 0.682]], "relaxed_in": "r²SCAN+U (U = 1 eV on Ce and 2.3 eV on Co)", "starting_structure": "a calculated one from the Alexandria database"}, "values": {"band_gap_eV": 3.16, "gap_type": "indirect, but nearly direct", "least_direct_gap_eV": 3.18, "sizes_of_the_largest_moments_within_atomic_spheres_μB": {"Co": 2.77, "O": 0.29}}, "ground_state": {"method": "r²SCAN+U", "program": "dft", "energy_above_hull_meV_per_atom": 134, "band_gap_eV": 1.88, "magnetic_order": "antiferromagnetic"}, "run_times": {"this_property": ["HSE06 single point with band energies (28 atoms, 18 k-points, bands at 6 k-points, spin-polarised): 17 min on 16 vCPUs (Intel Xeon)."]}}